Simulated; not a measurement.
{"formula": "RbCr(CO3)2", "space_group": "R-3", "property": "effective masses", "method": {"name": "r²SCAN+U without spin–orbit coupling or phonons, as the bare bands' conductivity masses, averaged over each edge's carriers at 300 K", "program": "The DFT code and BoltzTraP2 26.3.1"}, "notes": ["A carrier's mass is the harmonic mean over directions.", "The distance to the next band is the least at one k-point, among the states within 0.1 eV of the edge.", "A density-of-states mass is that of one band with both spins which would hold as many carriers.", "The moments are held in their order, which a real crystal may have lost at 300 K. Another order, even of nearly the same energy, can halve or double a heavy mass.", "Values are capped at 50 mₑ. A heavier mass is only rough, and the interpolation's noise can make it far too light.", "These masses can depend strongly on the U, and with the same U two codes differed by a quarter in one of our tests. Real carriers in such a crystal may hop as small polarons, which are left out.", "Coordinates of k are in the reciprocal axes of the conventional cell.", "The remaining notes are on the crystal's structure and ground state.", "In our tests on oxides, the gap in r²SCAN with a U missed measured ones by 0.5 eV on average, and was about as often too wide as too narrow.", "r²SCAN+U can choose the wrong magnetic order, or give one to a crystal that really has none."], "caution": "Some of these results are doubtful; see the notes after them.", "structure": {"cell": {"a": 4.795, "c": 19.295}, "sites": [["Rb", "3a", 0, 0, 0], ["Cr", "3b", 0, 0, 0.5], ["C", "6c", 0, 0, 0.2233], ["O", "18f", 0.0441, 0.4276, 0.8922]], "relaxed_in": "r²SCAN+U (U = 1 eV on Cr)", "starting_structure": "a calculated one from the Alexandria database"}, "values": {"electron_mass_mₑ": 4.0, "electron_masses_by_direction_mₑ": {"in the ab plane": 2.7, "along c": "over 50"}, "electron_density_of_states_mass_mₑ": 7.2, "effective_density_of_conduction_states_at_300_K_per_cm3": 4.9e+20, "conduction_bottom_at": "zone-boundary point k = (0, 0.5, 1)", "distance_to_the_next_conduction_band_of_its_spin_eV": 0.35, "distance_to_the_conduction_bottom_of_the_other_spin_eV": 0.71, "hole_mass_mₑ": 6.4, "hole_masses_by_direction_mₑ": {"in the ab plane": 4.5, "along c": 34}, "hole_density_of_states_mass_mₑ": 14, "effective_density_of_valence_states_at_300_K_per_cm3": 1.3e+21, "valence_top_at": "near k = (0.5, −0.23, 1.13)", "distance_to_the_next_valence_band_of_its_spin_eV": 0.0, "distance_to_the_valence_top_of_the_other_spin_eV": 0.49}, "ground_state": {"method": "r²SCAN+U", "program": "dft", "energy_above_hull_meV_per_atom": 0, "magnetic_order": "ferromagnetic", "kind_of_order_is_decided_in_this_method": false}, "notes_on_the_results": {"notes": ["Electrons, whose edge lies at the zone-boundary point k = (0, 0.5, 1): 2.70 mₑ in the ab plane and 110 along c, with a harmonic mean of 4.01. Their density-of-states mass, that of one band with both spins which would hold as many carriers as all their valleys do, is 7.21 mₑ. At the edge's own wavevector, the next band of its spin lies 0.71 eV higher. Among the states within 0.1 eV of the edge, that vertical distance falls to about 0.35 eV. The other spin's edge lies about 0.71 eV higher.", "The remaining notes are on the crystal's structure and ground state.", "The magnetic order is undecided, since the lowest states are too close to rank with confidence."], "on_the_method": {"known_error": "We have no test on magnets or on bands as narrow as its electrons' and holes', whose masses depend strongly on the functional and the U, and whose real carriers often hop as small polarons."}}, "run_times": {"this_property": ["r²SCAN+U single point with band energies, 6 runs (10 atoms, 338 k-points, spin-polarised): from 7 s (bands at 1 k-point) to 33 s (bands at 320 k-points) on 16 vCPUs, summing to 2.0 min.", "BoltzTraP2, band interpolation and Boltzmann transport (10 atoms, 6 bands, 504 irreducible k-points): 13 s on 4 vCPUs (AMD EPYC).", "Together these used 32 vCPU-minutes."]}}